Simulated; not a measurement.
{"formula": "Gd4FeO4Se4", "space_group": "C2/m", "property": "magnetic ground state among collinear orders", "method": {"name": "r²SCAN", "program": "dft", "known_error": "On metals of V to Ni other than oxides and halides in our tests, it told rightly whether a magnet has a net moment or is an antiferromagnet in 82 of 96, made strong magnets' net moments 14% too large on average, and gave moments to 13 of 22 that have no magnetic order. Its competing phases and elements may have used any of our builds. Put on one zero, their energies agreed within 0.13 meV per atom in nine of ten, but about one magnetic run in fifty ended in another state."}, "notes": ["The moments are spins alone, and a site's is that within a sphere whose radius is about 0.4 of its atom's shortest bond.", "A label such as Gd1 counts that element's sites, in the structure's order.", "Plain r²SCAN's moments in the antiferromagnetic metals that we tested were about right where the measured ones are large, but 1 to 2 μB too high where those are about 2 μB or less. Plain r²SCAN also gives moments, small or large, to many metals that have no magnetic order.", "Without a U, r²SCAN can turn an insulating sulfide or selenide with moments into a metal, as r²SCAN did GaV₄S₈ in our tests, though most such metals had no gap in HSE06 either."], "caution": "Some of these results are doubtful; see the notes after them.", "values": {"magnetic_order": "antiferromagnetic", "kind_of_order_is_decided_in_this_method": true, "net_moment_μB_per_formula_unit": 0.0, "site_moments_μB": {"Gd1": [6.85, -6.85], "Gd2": [6.84, -6.84], "Fe": [3.47, -3.47], "O1": [0.11, -0.11], "Se1": [0.17, -0.17]}, "list_of_orders": [{"order": "spins opposed in none of the Fe–Fe pairs at 3.85 Å, all of the Gd1–Gd1 pairs at 3.61 Å, all of the Gd1–Gd2 pairs at 3.62 Å, none at 3.88 Å and none of the Gd2–Gd2 pairs at 4.11 Å", "energy_meV_per_magnetic_atom": -7.6}, {"order": "spins opposed in none of the Fe–Fe pairs at 3.85 Å, all of the Gd1–Gd1 pairs at 3.61 Å, none of the Gd1–Gd2 pairs at 3.62 Å, all at 3.88 Å and none of the Gd2–Gd2 pairs at 4.11 Å", "energy_meV_per_magnetic_atom": -7.2}, {"order": "the ground state's order (spins opposed in all of the Fe–Fe pairs at 3.85 Å, half of the Gd1–Gd1 pairs at 3.61 Å, half of the Gd1–Gd2 pairs at 3.62 Å, all at 3.88 Å and all of the Gd2–Gd2 pairs at 4.11 Å)", "energy_meV_per_magnetic_atom": -6.5}, {"order": "parallel spins", "energy_meV_per_magnetic_atom": 0}, {"order": "Fe opposed to Gd", "energy_meV_per_magnetic_atom": 0.8}]}, "structure": {"cell": {"a": 15.675, "b": 3.828, "c": 9.905, "beta": 120.04}, "sites": [["Gd", "4i", 0.2186, 0, 0.327], ["Gd", "4i", 0.4816, 0, 0.6855], ["Fe", "2a", 0, 0, 0], ["O", "4i", 0.0469, 0, 0.2211], ["O", "4i", 0.319, 0, 0.5891], ["Se", "4i", 0.1146, 0, 0.6336], ["Se", "4i", 0.3742, 0, 0.9661]], "relaxed_in": "r²SCAN", "starting_structure": "a calculated one from the Open Quantum Materials Database"}, "ground_state": {"method": "r²SCAN", "program": "dft", "energy_above_hull_meV_per_atom": 86}, "notes_on_the_results": {"notes": ["By their coarse meshes of k-points, the list's energies can be several meV off.", "Started from a learned potential's guess instead, DFT relaxes the crystal into another form, with space group C2/m and 18.58 Å³ per atom, which is 8 meV per atom lower, and which the energy above the hull doesn't count. That form is antiferromagnetic, with moments of up to 6.85 μB within atomic spheres.", "Fe spins are opposed in all of the Fe–Fe pairs at 3.83 Å. Gd spins are opposed in half of the Gd1–Gd1 pairs at 3.61 Å and in half of the Gd1–Gd2 pairs at 3.62 Å.", "This is the lowest state found from 30 collinear starts. The list's distances and energies, per Gd or Fe atom, are from rougher runs with fewer k-points, on the structure relaxed from parallel spins. With the two compared states relaxed and with the full k-points, this state lies 8.2 meV per Gd or Fe atom below parallel spins. The order that is lowest in the list ends 0.1 meV per Gd or Fe atom above this one. The list leaves out further states, from −5.3 up.", "In its magnetic order, a distortion shifts atoms by up to 0.03 Å, which is averaged out in the structure that is given.", "The ground state's Fermi level lies about 0.4 eV below a gap of about 0.3 eV, with 2 holes between them for every 26 atoms."]}}